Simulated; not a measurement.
{"formula": "Sb2SeSI2", "space_group": "Pm", "property": "refractive index and optical absorption", "method": {"name": "r²SCAN+rVV10 by independent particles, moved to HSE06's gap, without excitons, local fields, phonons or spin–orbit coupling", "program": "dft", "known_error": "In our tests on 54 crystals with direct gaps over 1.2 eV, it missed the refractive index measured below the gap by 3% on average, while Abbe numbers were about a quarter too high, and absorption near the edge was often only half the measured."}, "notes": ["Local fields would lower the index and the absorption most for light polarised perpendicular to its chains. If p, d or f levels of Sb and I form a band edge, spin–orbit coupling mixes them, which can brighten a weak or forbidden transition, though not one that parity forbids, and can shrink the spread between polarisations.", "The onsets share the error of HSE06's gap. In our tests on 150 semiconductors to which it gave 1 to 4 eV, HSE06 missed the measured gap by 0.3 eV on average, and was up to about 1 eV too narrow in ionic ones.", "Coordinates of k are in the reciprocal axes of the conventional cell.", "The remaining notes are on the crystal's structure and ground state.", "The gap in r²SCAN+rVV10 is typically 20 to 30% too narrow, by our tests.", "With spin–orbit coupling a gap in r²SCAN+rVV10 is usually too narrow, so it needn't be nearer the real one than the gap without."], "caution": "Some of these results are doubtful; see the notes after them.", "values": {"refractive_index_at_long_wavelengths": 3.07, "electronic_permittivity": 9.44, "refractive_index_at_589_nm": 3.75, "refractive_index_at_589_nm_by_polarisation": {"at 36° from c": 2.96, "at 35° from a": 3.98, "along b": 4.18}, "birefringence_at_long_wavelengths": 0.687, "birefringence_at_589_nm": 1.214, "abbe_number": null, "onset_of_direct_absorption_at_1_per_μm_eV": 2.18, "onset_above_band_gap_eV": 0.4, "onset_of_direct_absorption_at_10_per_μm_eV": 2.46, "direct_absorption_at_589_nm_per_μm": 0.41, "efficiency_of_an_ideal_solar_cell_0.5_μm_thick_by_direct_absorption_percent": 17.0}, "structure": {"cell": {"a": 8.259, "b": 4.126, "c": 5.736, "beta": 91.91}, "sites": [["Sb", "1a", 0, 0, 0], ["Sb", "1b", 0.3947, 0.5, 0.1085], ["Se", "1a", 0.2256, 0, 0.3261], ["S", "1b", 0.1666, 0.5, 0.818], ["I", "1a", 0.5528, 0, 0.7721], ["I", "1b", 0.8363, 0.5, 0.326]], "relaxed_in": "r²SCAN+rVV10", "starting_structure": "a calculated one from the Open Quantum Materials Database"}, "ground_state": {"method": "r²SCAN+rVV10", "program": "dft", "energy_above_hull_meV_per_atom": 34, "magnetic_order": "none"}, "notes_on_the_results": {"notes": ["Every transition is moved up by 0.39 eV, which makes the least direct gap 1.78 eV, as in HSE06. That is also its band gap.", "The transition across r²SCAN+rVV10's least direct gap, at the zone-boundary point k = (0.5, 0, 0), is weak: its Kane energy 2|p|²/m is 0.14 eV, as a mean over polarisations. The first transition at that point whose mean Kane energy is 1 eV or more lies 0.45 eV higher.", "Direct absorption that is under 1 per μm, but can still matter in a thick piece, begins at the least direct gap of 1.78 eV.", "Some polarisation reaches 1 per μm at 2.12 eV, and at 2.29 eV all of them do, a spread of 0.16 eV. The first polarisation lies at 21° from a and the last at 32° from c, 80° apart.", "Up to 9 eV, the mean ε₂, smoothed by 0.1 eV, has a peak of 17 at 3.4 eV.", "Light of 589 nm lies above the direct gap, so the index there is the real part of a complex one, which we haven't tested and which can change fast with the wavelength. The mean index rises by 0.7893 from 656 to 486 nm, for an Abbe number of 3.5, which doesn't count, since the crystal absorbs at or near those wavelengths.", "Sunlight (AM1.5G) offers 20.1 mA/cm² above the band gap of 1.78 eV, of which a film 500 nm thick on a mirror, with no reflection at its front, absorbs 12.5. With only the radiative loss of a perfect absorber with that gap, a film's efficiency would be 17.0%.", "Spin–orbit coupling, which is left out, narrows the least direct gap by 0.15 eV, and may move the onsets by as much. The absorption at 589 nm could then be much stronger.", "The remaining notes are on the crystal's structure and ground state.", "The crystal's relaxation moved far from the starting structure."]}, "run_times": {"this_property": ["HSE06 single point with band energies (6 atoms, 80 k-points, bands at 4 k-points): 33 s on 16 vCPUs (Intel Xeon).", "r²SCAN+rVV10 single point with independent-particle optics (6 atoms, 105 k-points, 78 bands, k·p interpolation between the k-points): 28 s on 4 vCPUs (AMD EPYC).", "r²SCAN+rVV10 single point with independent-particle optics (6 atoms, 105 k-points, 1 k-point for the optics, 11 empty bands): 17 s on 4 vCPUs (AMD EPYC).", "Together these used 12 vCPU-minutes."]}}